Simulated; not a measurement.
{"formula": "La2Ni5Ga3", "space_group": "Ibam", "property": "relaxed structure and formation energy", "method": {"name": "r²SCAN", "program": "dft", "known_error": "On alloys and other crystals with few anions or none in our tests, it missed measured formation enthalpies by 0.05 eV per atom and volumes by 1.5% on average. Its competing phases and elements may have used any of our builds. Put on one zero, their energies agreed within 0.13 meV per atom in nine of ten, but about one magnetic run in fifty ended in another state."}, "notes": ["A learned potential took the relaxation's first steps, and DFT finished it. No distortion of lower symmetry was looked for, except any that an order of spins or orbitals brings, so the crystal may be unstable against one.", "The hull is built from a list of measured and predicted phases of these elements, in the same method. Most of those were relaxed by a learned potential and then loosely by DFT, which in a few left the potential's cell as it was.", "In our tests the cohesive energies of 22 transition metals missed by 0.4 eV per atom on average, and a compound carries its elements' errors in proportion.", "The states at the Fermi level are averaged over about 0.1 eV.", "A label such as Ni1 counts that element's sites, in the structure's order.", "The formation energy is relative to double hcp La, ferromagnetic fcc Ni and α-Ga.", "Our list of phases has no other structure of this formula, so none was compared."], "values": {"formation_energy_eV_per_atom": -0.454, "energy_above_hull_meV_per_atom": 60, "cohesive_energy_eV_per_atom": 4.42, "band_gap_eV": 0.0, "states_at_fermi_level_per_eV_per_atom": 0.67, "unenhanced_sommerfeld_coefficient_mJ_per_K2_per_mol_of_atoms": 1.59, "density_g_per_cm3": 7.75, "volume_Å3_per_atom": 16.72, "magnetic_order": "none", "dimensions_of_bonding": 3, "is_polar": false, "nearest_neighbours_Å": {"Ni–Ga": 2.39, "Ni–Ni": 2.41, "La–Ni": 3.05}, "neighbours": {"La": "10 Ni at 3.05 to 3.28 Å and 7 Ga at 3.19 to 3.37 Å", "Ni1": "4 Ga at 2.39 Å, 2 Ni at 2.90 Å and 4 La at 3.13 Å", "Ni2": "4 Ni (2 at 2.41 and 2 at 2.90 Å), 3 Ga (2 at 2.42 and 1 at 2.60 Å) and 4 La (2 at 3.16 and 2 at 3.28 Å) [1 more Ni at 3.27 Å]", "Ni3": "2 Ni at 2.41 Å, 3 Ga (1 at 2.45 and 2 at 2.47 Å) and 4 La (1 at 3.05, 2 at 3.10 and 1 at 3.15 Å)", "Ga1": "6 Ni (4 at 2.47 and 2 at 2.60 Å), 2 Ga at 2.90 Å and 4 La at 3.31 Å [distorted cuboctahedron]", "Ga2": "5 Ni (2 at 2.39, 2 at 2.42 and 1 at 2.45 Å) and 5 La (3 at 3.19, 1 at 3.35 and 1 at 3.37 Å)"}, "lowest_mixture_of_other_formulas": [{"formula": "LaNi4Ga", "space_group": "Cmmm", "share_of_atoms": 0.6, "formation_energy_eV_per_atom": -0.408, "structure_is_by_analogy": true}, {"formula": "LaNiGa2", "space_group": "Cmmm", "share_of_atoms": 0.4, "formation_energy_eV_per_atom": -0.672, "structure_is_from": "the Materials Project"}], "energy_above_that_mixture_meV_per_atom": 60}, "structure": {"cell": {"a": 9.838, "b": 11.731, "c": 5.795}, "sites": [["La", "8j", 0.238, 0.1265, 0], ["Ni", "4a", 0, 0, 0.25], ["Ni", "8g", 0, 0.2787, 0.25], ["Ni", "8j", 0.1499, 0.3844, 0], ["Ga", "4b", 0.5, 0, 0.25], ["Ga", "8j", 0.1021, 0.863, 0]], "relaxed_in": "r²SCAN", "before_relaxation": {"source": "a calculated one from the Alexandria database", "space_group": "Ibam", "cell": {"a": 10.031, "b": 11.811, "c": 5.759}, "sites": [["La", "8j", 0.2357, 0.1274, 0], ["Ni", "4a", 0, 0, 0.25], ["Ni", "8g", 0, 0.2842, 0.25], ["Ni", "8j", 0.1574, 0.3871, 0], ["Ga", "4b", 0.5, 0, 0.25], ["Ga", "8j", 0.0996, 0.8601, 0]]}}, "notes_on_the_results": {"notes": ["The relaxed crystal is itself among the listed phases, one from Alexandria.", "No lower state came from starting with parallel or opposed spins."]}, "run_times": {"relaxation_and_ground_state": ["The learned potential PET-OMat, first guess at the structure, which DFT may not use (20 atoms): 9 s on 4 vCPUs (AMD EPYC).", "r²SCAN single point, 2 runs (20 atoms): 42 s (96 k-points, light settings) and 87 s (32 k-points, spin-polarised) on 4 vCPUs (Intel Xeon).", "r²SCAN single point, 10 runs (20 atoms): from 10 s to 45 s (both of those: 96 k-points, spin-polarised, light settings) on 16 vCPUs, summing to 3.2 min.", "r²SCAN relaxation (20 atoms, 144 k-points, 6 steps): 14 s on 16 vCPUs (AMD EPYC).", "r²SCAN single point with band energies (20 atoms, 144 k-points, bands at 139 k-points): 27 s on 16 vCPUs (AMD EPYC).", "Together these used 72 vCPU-minutes."]}}